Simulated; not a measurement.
{"formula": "ZrTiAg", "space_group": "I4mm", "property": "relaxed structure and formation energy", "method": {"name": "r²SCAN", "program": "dft", "known_error": "On alloys and other crystals with few anions or none in our tests, it missed measured formation enthalpies by 0.05 eV per atom and volumes by 1.5% on average. Its competing phases and elements may have used any of our builds. Put on one zero, their energies agreed within 0.13 meV per atom in nine of ten, but about one magnetic run in fifty ended in another state."}, "notes": ["A learned potential took the relaxation's first steps, and DFT finished it. No distortion of lower symmetry was looked for, except any that an order of spins or orbitals brings, so the crystal may be unstable against one.", "The hull is built from a list of measured and predicted phases of these elements, in the same method. Most of those were relaxed by a learned potential and then loosely by DFT, which in a few left the potential's cell as it was.", "In our tests the cohesive energies of 22 transition metals missed by 0.4 eV per atom on average, and a compound carries its elements' errors in proportion.", "The states at the Fermi level are averaged over about 0.1 eV.", "The formation energy is relative to ω-Zr (lower in r²SCAN than its usual form), ω-Ti (lower in r²SCAN than its usual form) and fcc Ag.", "Our list of phases has no other structure of this formula, so none was compared."], "values": {"formation_energy_eV_per_atom": -0.051, "energy_above_hull_meV_per_atom": 30, "cohesive_energy_eV_per_atom": 4.47, "band_gap_eV": 0.0, "states_at_fermi_level_per_eV_per_atom": 0.5, "unenhanced_sommerfeld_coefficient_mJ_per_K2_per_mol_of_atoms": 1.19, "density_g_per_cm3": 7.14, "volume_Å3_per_atom": 19.15, "magnetic_order": "none", "dimensions_of_bonding": 3, "is_polar": true, "nearest_neighbours_Å": {"Ti–Ag": 2.82, "Zr–Ti": 2.96}, "neighbours": {"Zr": "4 Ti at 2.96 Å, 4 Ag at 3.09 Å and 4 Zr at 3.13 Å [cuboctahedron]", "Ti": "4 Ag at 2.82 Å, 4 Zr at 2.96 Å and 4 Ti at 3.13 Å [cuboctahedron]", "Ag": "4 Ti at 2.82 Å, 4 Zr at 3.09 Å and 4 Ag at 3.13 Å [cuboctahedron]"}, "lowest_mixture_of_other_formulas": [{"formula": "ZrAg", "space_group": "P4/nmm", "share_of_atoms": 0.667, "formation_energy_eV_per_atom": -0.123, "structure_is_from": "the Materials Project"}, {"formula": "Ti", "share_of_atoms": 0.333}], "energy_above_that_mixture_meV_per_atom": 30}, "structure": {"cell": {"a": 3.125, "c": 11.762}, "sites": [["Zr", "2a", 0, 0, 0], ["Ti", "2a", 0, 0, 0.3328], ["Ag", "2a", 0, 0, 0.6834]], "relaxed_in": "r²SCAN", "before_relaxation": {"source": "a calculated one, made by putting other elements into a structure from the Materials Project or the Crystallography Open Database and relaxing it with the learned potential PET-OMat", "space_group": "I4mm", "cell": {"a": 3.121, "c": 12.025}, "sites": [["Zr", "2a", 0, 0, 0], ["Ti", "2a", 0, 0, 0.3349], ["Ag", "2a", 0, 0, 0.6842]]}}, "notes_on_the_results": {"notes": ["No lower state came from starting with parallel or opposed spins."]}, "run_times": {"relaxation_and_ground_state": ["r²SCAN single point, 9 runs: from 3 s (3 atoms, 512 k-points, light settings) to 39 s (6 atoms, 256 k-points, spin-polarised, light settings) on 4 vCPUs, summing to 1.9 min.", "r²SCAN relaxation, 2 runs (3 atoms): 14 s (800 k-points, 6 steps) and 30 s (3,888 k-points, 5 steps) on 4 vCPUs.", "r²SCAN single point with band energies (3 atoms, 800 k-points, bands at 346 k-points): 15 s on 4 vCPUs (Intel Xeon Platinum 8488C).", "Together these used 12 vCPU-minutes."]}}